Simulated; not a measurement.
{"formula": "SrS3", "space_group": "P-42_1m", "property": "point defect", "of": {"defect": "Br on S's site", "site": ["S", "4e", 0.1846, 0.6846, 0.4734]}, "method": {"name": "HSE06 supercell at one k-point, with the atoms held where r²SCAN left them after a search in PBEsol, and corrected for its size", "program": "VASP 6.6.1, with our DFT code for the band gap and the permittivities, and pydefect 0.10.1 for the correction", "known_error": "Twenty donors' levels were 0.13 eV from measured ones on average, but the eight deeper than 0.1 eV were 0.3 off and the worst 1.2."}, "notes": ["Charges from +1 to −1 were calculated, in a supercell of 48 atoms whose images lie 9.5 Å apart. There, at one mean-value k-point, away from Γ, VASP relaxed eleven defect structures with PBEsol, and then, with r²SCAN, the best at each charge that the defect held. A relaxation stops, often at its first step in the second functional, once it is predicted to gain under 4 meV more in the first or 8 meV in the second, and that gain is counted. One that runs out of steps may have up to 50 meV left. The size correction (after Kumagai and Oba) uses a static permittivity of 11.3 to 14.2 by axis. Of two sites it is on the one that is lowest at a charge of +1, by 0.86 eV in PBEsol. Its other charges were started only there, and on another site its levels may differ.", "Only the nearest neighbours are listed, so longer bonds may be left out.", "The remaining notes are on the crystal's structure and ground state.", "The gap in r²SCAN is typically 20 to 30% too narrow, by our tests."], "caution": "Some of these results are doubtful; see the notes after them.", "values": {"host_band_gap_eV": 2.59, "stable_charges": [1, 0, -1], "transition_levels": [{"charges": "+1/0", "above_valence_band_eV": 0.74, "below_conduction_band_eV": 1.84}, {"charges": "0/-1", "above_valence_band_eV": 1.35, "below_conduction_band_eV": 1.24}]}, "structure": {"cell": {"a": 6.752, "c": 3.961}, "sites": [["Sr", "2a", 0, 0, 0], ["S", "2c", 0, 0.5, 0.1936], ["S", "4e", 0.1846, 0.6846, 0.4734]], "relaxed_in": "r²SCAN", "starting_structure": "a calculated one from the Materials Cloud three-dimensional crystals database, as copied in the data set Massive Atomic Diversity"}, "ground_state": {"method": "r²SCAN", "program": "our DFT code", "energy_above_hull_meV_per_atom": 40, "magnetic_order": "none"}, "notes_on_the_results": {"notes": ["VASP then ran HSE06 on three of the defect's structures and on the perfect cell, with the atoms held. Those are the states that were stable in r²SCAN or might become so, and the hybrid hasn't tested any other charge. The valence-band top is the perfect cell's highest level, moved by r²SCAN's step from its k-point to the true top, and the gap of 2.6 eV is HSE06's by our DFT code.", "As the Fermi level rises through the gap, the defect's charge goes from +1 to 0, then −1. (+1/0) lies 0.74 eV above the valence-band top and 1.84 eV below the conduction-band bottom. (0/−1) lies 1.35 eV above the valence-band top and 1.24 eV below the conduction-band bottom.", "Counting from the valence-band top, the study from r²SCAN's energies, in the same gap, has (+1/0) at 0.77 eV; (0/−1) at 1.40 eV.", "At a charge of +1, it has 2 S at 2.81 to 3.35 Å and 4 Sr at 3.17 to 3.28 Å, where S had 2 S at 2.08 to 3.29 Å and 4 Sr at 3.10 to 3.23 Å, and one S atom has moved 0.7 Å away from the defect's site. At a charge of 0, with one unpaired electron and 52% of the atoms' spin on one S, it has 5 S at 2.89 to 3.41 Å and 4 Sr at 3.19 Å, where S had 5 S at 2.08 to 3.50 Å and 4 Sr at 3.10 to 3.23 Å. At a charge of −1, it has 4 Sr at 3.04 to 3.18 Å and 8 S at 3.13 to 3.67 Å, where S had 7 S at 2.08 to 3.50 Å and 4 Sr at 3.10 to 3.23 Å, and lies 0.4 Å off the site.", "HSE06 often makes so wide a gap too narrow, by a few tenths of an eV or, in the widest, by over 2 eV, so levels may lie further from one edge or both than is given, and one just inside the true gap may be missed.", "The remaining notes are on the crystal's structure and ground state.", "Another structure of this formula, one from the Materials Project in space group Aea2, lies 7 meV per atom below the crystal."]}, "run_times": {"this_property": ["Our DFT code, r²SCAN single point (8 atoms, 48 k-points): 5 s on 4 vCPUs (AMD EPYC).", "Our DFT code, HSE06 single point with band energies (8 atoms, 54 k-points, bands at 3 k-points): 29 s on 16 vCPUs (AMD EPYC).", "Our DFT code, r²SCAN single point with band energies (8 atoms, 108 k-points, bands at 4 k-points): 8 s on 4 vCPUs (AMD EPYC).", "Our DFT code, r²SCAN DFPT Γ-point phonons, permittivity and Born charges with their ground state (8 atoms, 80 k-points, further k-points of its own for the field's response): 18 s on 16 vCPUs (AMD EPYC).", "pydefect, finite-size charge corrections, 12 runs: 2 to 3 s each on 4 vCPUs, summing to 25 s.", "Its runs, timed or not, include those on the perfect crystal, and the semilocal search for the defect's structures."]}}